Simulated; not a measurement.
{"formula": "NiPd5Cu2", "space_group": "Pbam", "property": "magnetocrystalline anisotropy and orbital moments", "method": {"name": "r²SCAN with spin–orbit coupling, in the projected form, by second variation, summed by tetrahedra, without the spins' canting", "program": "dft", "known_error": "On 20 ferromagnetic metals in our tests, given their measured structures and orders, it had the measured easy direction for 16 and the anisotropy constant within a factor of two for 10, but another order can reverse its sign. r²SCAN has no unique form for spins that can tilt. On 60 random magnets with small cells, in the DFT code but with smearing, older PAW data and coarser k-meshes, the spin–orbit part in its multicollinear form, which we trust less, differed from the projected form's by a median of 21%, and had the other sign for 6."}, "notes": ["The anisotropy is for 0 K, and includes the dipolar energy. We haven't tested the orbital moments against measurements.", "An element's sites are numbered as they come in the structure.", "The remaining notes are on the crystal's structure and ground state.", "r²SCAN can give a metal moments that are too large, or that the real one lacks, and can choose the wrong order."], "caution": "Some of these results are doubtful; see the notes after them.", "values": {"anisotropy_constant_MJ_per_m3": 0.05, "anisotropy_energy_meV_per_magnetic_atom": 0.034, "easy_axis": "a", "hard_axis": "c", "direction_is_clear_of_the_k_point_error": false, "spin_magnetisation_T": 0.21, "orbital_moments_μB": {"spins along a": {"Ni": 0.071, "Pd1": 0.019, "Pd2": 0.013, "Pd3": 0.022}, "spins along b": {"Ni": 0.075, "Pd1": 0.024, "Pd2": 0.016, "Pd3": 0.015}}}, "structure": {"cell": {"a": 5.333, "b": 10.58, "c": 3.883}, "sites": [["Ni", "2a", 0, 0, 0], ["Pd", "2c", 0, 0.5, 0], ["Pd", "4g", 0.0404, 0.2427, 0], ["Pd", "4h", 0.216, 0.8842, 0.5], ["Cu", "4h", 0.2188, 0.6292, 0.5]], "relaxed_in": "r²SCAN", "starting_structure": "a calculated one from the Alexandria database"}, "ground_state": {"method": "r²SCAN", "program": "dft", "energy_above_hull_meV_per_atom": 18, "magnetic_order": "ferromagnetic"}, "notes_on_the_results": {"notes": ["Spin–orbit coupling is added to the collinear state by second variation. In r²SCAN the spin moments within atomic spheres are Ni 1.20, Pd1 0.17, Pd2 0.15, Pd3 0.20 μB.", "The easiest direction comes out as a. Spins along b cost 0.0344 meV per magnetic atom more, and along c, the hardest, 0.0950. The barrier between the first two is K = 0.050 MJ/m³, to within about 0.028 from the k-points and how they are summed. K is too near its error, so which direction is easier isn't settled.", "In meV per magnetic atom, the energy along b less that along a is made of +0.0156 from spin–orbit coupling in second variation with smearing, +0.0186 from removing the smearing and +0.0002 from the dipolar fields between the atoms (without a sample's shape). Half the change in each element's spin–orbit energy is Ni −0.0609, Pd +0.0676, Cu +0.0085. That splits what two elements cause together equally between them, and would add up to the first part if second order were exact. The shares leave out what removing the smearing adds, so they are at best a rough guide to which element causes the anisotropy.", "Orbital moments are means over a site's atoms, projected on orthogonalised (Löwdin) atomic orbitals, in second variation, and positive where parallel to the atom's spin.", "The anisotropy field 2|K|/M would be 0.60 T and the hardness 1.19, but no field, magnetic hardness or energy product is given as a value, since K's sign isn't settled.", "The elements' parts nearly cancel, so second variation may be far off a self-consistent result.", "The dipolar part is summed over the spin density of the run without spin–orbit coupling. It leaves out each atom's field on itself, taking an atom to be all the points that lie nearest to it.", "In its projected form, r²SCAN sees the spin density only along the direction that is being tested, so a tilt of the spins away from that direction has no exchange field. Symmetry lets the spins cant when they lie along some of these directions. The projected form leaves out the energy of that canting, which can exceed the whole anisotropy, and reverse its sign.", "The finest k-mesh has 1,728 points. The directions' energies are summed on it by tetrahedra, which have no smearing but converge more slowly with the k-mesh. The density, the spin and orbital moments and the elements' shares have a Gaussian smearing of 0.1 eV. The PAW data and the cutoff, of 528 eV, are the defaults of the DFT code."]}, "run_times": {"this_property": ["r²SCAN single point (16 atoms, 216 k-points, spin-polarised): 37 s on 8 vCPUs (Intel Xeon).", "NumPy and SciPy, dipolar sum over the spin density: 6 s on 8 vCPUs (Intel Xeon).", "r²SCAN single point with force-theorem magnetic anisotropy, continued from the converged state (16 atoms, 216 k-points, 1,728-point k-mesh for the non-self-consistent bands, spin-polarised): 4.9 min on 8 vCPUs (Intel Xeon).", "Together these used 45 vCPU-minutes."]}}